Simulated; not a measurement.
{"material": "amorphous SiO₂/largely crystalline HfO₂ with an oxide layer of 75% P and 25% Dy", "family": "dipole layers between amorphous silica and largely crystalline hafnia", "design": {"dopant": "Dy", "codopant": "P", "share": 75}, "added_cations_1e14_per_cm2": {"Dy": 1.81, "P": 5.44}, "method": "Learned potentials made this structure. NEP89 quenched the two films, and PET-MAD relaxed them, and then, with every mass set to 25 u, melted the middle of the stack at 5000 K, held it at 3200 K for 4.5 ps, cooled it to 1400 K in 9 ps and then to 100 K, and relaxed it. r²SCAN in our DFT code at 500 eV (PAW, Γ point, dipole correction) then relaxed it for up to 12 steps, towards 0.12 eV/Å. Atoms tagged 0 stayed where the potentials put them, and those tagged 2 moved as one body. The undoped stacks' and crystalline oxides' values were calculated beforehand in our DFT code, with the same PAW files. A threshold shift is the vacuum step of a blank, which is the same stack with a layer of HfO₂, less this stack's. The learned potential is poor for open 4f shells, so it melted Y in place of Dy, and only the DFT relaxation tells the two apart. There Dy is trivalent, with its 4f electrons held in the core, so their levels are left out of the gap. In trials with P alone, no chain of bonds joined the silica to the hafnia in 3 of 16 cells. The shift of such a cell is that of two separate faces with the oxide between them, and not of a bonded gate stack.", "check_against_measurements": "This method missed its check: for six elements, differences between mean shifts were 0.32 V off, where 0.25 was allowed and predicting no change gives 0.44. That supports a large change's direction, and not its size. The other quantities are unchecked. Measured with Dy alone, in other stacks: about −0.25 V from a 1 nm cap, of which an unknown share reached the interface (Van Elshocht et al., Journal of Vacuum Science and Technology B 27, 209, 2009). No measured shift was compared for P.", "limits": "There is no silicon channel, gate metal or fixed charge, and the layer was put at the interface by hand. The potentials have no explicit long-range electrostatics. PET-MAD's energies favour large dipoles more than r²SCAN's do, so it probably exaggerates differences between layers. The slab's free faces can set its gap. The melt's height is fixed by an assumed volume for each oxide, which the added thickness mostly repeats.", "note": "This is one small glass. Its step scatters from glass to glass by 0.6 to 1.2 V, depending on the layer, so only the mean of many is a prediction. A state's shares are as our DFT code divides it among the atoms, and another division would give other shares.", "caution": "Some of these results are doubtful; see the notes after them.", "zero_of_the_shifts": "The blank only adds HfO₂ to HfO₂, which should shift nothing, yet its vacuum step lies 0.26 ± 0.05 V from that of the stack with no layer, for an unknown cause. So the zero of these shifts is unsure by about that much, and those from the blank were mostly more negative than the measured ones.", "threshold_shift_of_all_cells_V": {"mean": -0.463, "standard_error": 0.103, "cells": 126, "mean_from_the_stack_with_no_layer": -0.189}, "r2SCAN": {"vacuum_step_hafnia_less_silica_eV": -0.878, "slab_gap_eV": 4.173, "highest_filled_state_shares": {"Si": 0.0, "O": 0.96, "Hf": 0.04, "Dy": 0.0, "P": 0.0}, "lowest_empty_state_shares": {"Si": 0.0, "O": 0.4, "Hf": 0.59, "Dy": 0.0, "P": 0.0}, "threshold_shift_V": -1.524, "largest_force_left_eV_per_angstrom": 0.055, "dopants": {"Dy": {"effective_coordination_number": 4.57, "oxygen_bond_angstrom": 2.213, "share_of_its_oxygens_on_Si": 0.33, "share_of_its_oxygens_on_Hf": 0.0}, "P": {"effective_coordination_number": 3.93, "oxygen_bond_angstrom": 1.538, "share_of_its_oxygens_on_Si": 0.38, "share_of_its_oxygens_on_Hf": 0.38}}, "Si_O_Si_bridges": 42, "oxygens_on_one_Si": 13, "O_O_bonds": 0}, "structure_from_the_learned_potentials": {"cell_angstrom": [10.5, 10.5, 30.0], "elements": "Si O O O O O Si Si Si O O Si O O O O Si O Si O O Si Si O O O Si O O Si O O Si Si O Si O Si O O Si Si Si O O O O O Si O O O O O O O O O Si O O O Si O Si O Si O O O Si O Hf Hf Hf O O O O O O O O O O O O Hf Hf Hf O O Hf Hf Hf O Hf Hf O Hf Hf O O O O O Hf O O O Hf Hf O Hf O O O Hf O Hf O O O O O O O O Hf O O O O O O Hf Hf Hf O Hf O O O O Dy O P O P O O O P O O O O O O Dy P O O O O O O P O P", "tags": "11100010111010010101100000010100011110001100100101010010101101101001010122221122211221111112112221212121112211112111221221111222221221212221112211111111111111111111111111", "positions_angstrom": [[9.871, 6.026, 11.11], [9.086, 5.288, 9.854], [4.166, 10.346, 9.733], [1.648, 9.165, 5.602], [3.771, 7.743, 5.224], [7.476, 1.032, 5.865], [2.177, 1.084, 13.361], [8.667, 5.42, 8.278], [4.043, 6.015, 12.507], [2.279, 0.255, 14.743], [6.545, 3.575, 10.787], [5.131, 8.196, 6.011], [10.383, 9.422, 18.601], [7.151, 5.95, 8.158], [3.136, 3.356, 7.167], [7.277, 8.661, 12.406], [9.757, 3.975, 6.256], [5.215, 7.034, 12.0], [4.71, 3.02, 7.139], [4.494, 1.933, 11.233], [2.034, 4.458, 9.221], [0.182, 9.459, 6.218], [2.316, 7.725, 5.92], [6.136, 0.165, 7.887], [9.752, 8.157, 5.881], [8.655, 4.036, 7.444], [6.038, 0.501, 6.328], [2.69, 0.279, 12.059], [9.465, 2.635, 5.451], [2.379, 5.679, 10.237], [4.958, 1.707, 6.201], [1.26, 6.576, 5.501], [10.224, 6.617, 6.066], [4.092, 0.352, 11.296], [3.007, 2.471, 13.604], [5.687, 2.4, 10.178], [8.966, 1.795, 11.728], [5.891, 5.716, 7.169], [1.317, 1.88, 8.469], [0.708, 3.971, 6.973], [5.782, 10.216, 9.372], [4.013, 3.489, 14.403], [0.189, 0.71, 8.628], [9.818, 6.382, 7.637], [9.362, 7.556, 11.259], [0.458, 9.828, 7.794], [9.933, 0.17, 5.502], [6.516, 0.957, 10.148], [9.016, 1.282, 6.218], [0.629, 1.333, 12.757], [6.062, 6.858, 5.995], [0.057, 0.491, 10.28], [9.345, 1.273, 7.839], [4.539, 5.926, 8.061], [3.161, 7.082, 9.81], [2.402, 7.455, 7.531], [9.5, 5.168, 12.426], [9.585, 5.311, 5.328], [2.359, 9.204, 15.401], [3.434, 5.1, 11.32], [4.741, 8.423, 7.582], [4.983, 9.759, 12.128], [8.86, 8.419, 12.544], [5.104, 2.772, 8.684], [5.888, 8.492, 11.646], [5.697, 9.625, 5.505], [1.774, 3.389, 8.038], [0.96, 6.108, 10.845], [5.662, 4.224, 6.57], [4.059, 4.988, 13.764], [3.788, 7.325, 8.337], [6.172, 8.76, 10.028], [4.368, 4.588, 24.336], [7.868, 9.841, 24.354], [6.118, 1.924, 23.239], [7.868, 0.809, 22.962], [4.36, 6.73, 18.771], [1.272, 7.516, 18.604], [6.119, 8.546, 24.723], [4.369, 3.335, 22.751], [7.871, 8.59, 22.769], [6.045, 2.088, 21.147], [3.902, 9.317, 16.066], [6.116, 5.735, 24.769], [6.114, 0.49, 24.775], [3.798, 4.241, 18.537], [4.175, 1.866, 19.298], [3.074, 2.542, 17.613], [3.867, 0.28, 20.492], [4.437, 3.416, 20.641], [6.174, 7.152, 21.115], [4.368, 0.808, 22.954], [7.937, 6.429, 20.432], [1.141, 3.228, 20.646], [4.367, 9.842, 24.351], [0.867, 0.809, 22.955], [0.868, 4.59, 24.342], [7.594, 3.044, 19.956], [4.37, 8.588, 22.768], [5.777, 4.982, 18.075], [7.866, 4.588, 24.34], [6.969, 6.506, 18.576], [2.618, 0.492, 24.772], [5.932, 9.442, 17.492], [5.67, 9.809, 20.577], [2.701, 4.599, 20.822], [2.619, 7.178, 23.248], [9.614, 3.296, 24.715], [9.9, 2.209, 21.002], [0.864, 4.529, 18.952], [2.601, 6.038, 19.386], [0.754, 8.557, 20.632], [9.621, 8.548, 24.725], [7.728, 9.99, 20.942], [8.702, 4.644, 20.25], [9.786, 10.065, 20.964], [7.868, 6.064, 22.956], [9.617, 1.927, 23.243], [3.661, 3.471, 15.956], [9.619, 7.179, 23.249], [2.62, 5.737, 24.769], [2.12, 9.964, 20.623], [6.811, 3.337, 18.194], [9.685, 7.222, 21.123], [2.746, 2.04, 21.244], [2.619, 3.296, 24.707], [0.863, 3.336, 22.757], [9.619, 0.491, 24.776], [2.618, 1.925, 23.238], [7.867, 3.336, 22.754], [2.314, 7.199, 20.971], [9.618, 5.736, 24.769], [0.869, 6.061, 22.955], [7.791, 8.532, 19.68], [0.868, 8.587, 22.767], [5.762, 8.179, 19.249], [0.868, 9.843, 24.35], [6.118, 7.179, 23.248], [6.116, 3.294, 24.708], [10.098, 0.902, 19.402], [5.991, 4.566, 20.214], [5.672, 3.15, 14.361], [4.369, 6.061, 22.951], [2.618, 8.549, 24.721], [7.97, 3.685, 12.317], [8.055, 0.978, 19.6], [10.046, 0.767, 11.764], [1.406, 9.33, 16.748], [4.537, 10.031, 17.277], [1.362, 8.602, 14.107], [9.614, 9.91, 12.331], [0.983, 5.985, 14.273], [0.462, 8.4, 17.567], [2.858, 7.069, 12.956], [8.096, 3.71, 14.798], [9.843, 4.843, 16.908], [6.788, 5.294, 13.591], [9.148, 7.773, 13.949], [2.722, 7.402, 15.487], [9.416, 5.949, 14.958], [1.927, 7.142, 14.192], [9.61, 2.756, 18.34], [3.864, 9.645, 18.649], [1.412, 1.844, 19.142], [10.047, 7.603, 16.723], [4.299, 1.006, 16.966], [6.237, 5.02, 16.052], [6.686, 4.325, 14.765], [1.192, 3.125, 16.92], [0.068, 3.817, 17.716]]}, "structure_after_r2SCAN": {"cell_angstrom": [10.5, 10.5, 30.0], "elements": "Si O O O O O Si Si Si O O Si O O O O Si O Si O O Si Si O O O Si O O Si O O Si Si O Si O Si O O Si Si Si O O O O O Si O O O O O O O O O Si O O O Si O Si O Si O O O Si O Hf Hf Hf O O O O O O O O O O O O Hf Hf Hf O O Hf Hf Hf O Hf Hf O Hf Hf O O O O O Hf O O O Hf Hf O Hf O O O Hf O Hf O O O O O O O O Hf O O O O O O Hf Hf Hf O Hf O O O O Dy O P O P O O O P O O O O O O Dy P O O O O O O P O P", "tags": "11100010111010010101100000010100011110001100100101010010101101101001010122221122211221111112112221212121112211112111221221111222221221212221112211111111111111111111111111", "positions_angstrom": [[9.836, 6.168, 11.07], [9.057, 5.33, 9.868], [4.11, 10.468, 9.691], [1.648, 9.165, 5.602], [3.771, 7.743, 5.224], [7.476, 1.032, 5.865], [2.077, 1.268, 13.255], [8.667, 5.42, 8.278], [3.967, 6.137, 12.441], [2.144, 0.438, 14.62], [6.537, 3.662, 10.7], [5.131, 8.196, 6.011], [10.196, 9.676, 18.358], [7.151, 5.95, 8.158], [3.136, 3.356, 7.167], [7.202, 8.813, 12.306], [9.757, 3.975, 6.256], [5.146, 7.142, 11.954], [4.71, 3.02, 7.139], [4.49, 2.023, 11.229], [1.994, 4.475, 9.215], [0.182, 9.459, 6.218], [2.316, 7.725, 5.92], [6.136, 0.165, 7.887], [9.752, 8.157, 5.881], [8.655, 4.036, 7.444], [6.038, 0.501, 6.328], [2.595, 0.45, 11.966], [9.465, 2.635, 5.451], [2.336, 5.718, 10.207], [4.958, 1.707, 6.201], [1.26, 6.576, 5.501], [10.224, 6.617, 6.066], [4.022, 0.463, 11.256], [2.889, 2.66, 13.497], [5.687, 2.45, 10.173], [8.901, 1.916, 11.571], [5.891, 5.716, 7.169], [1.317, 1.88, 8.469], [0.708, 3.971, 6.973], [5.723, 10.284, 9.364], [3.898, 3.658, 14.314], [0.189, 0.71, 8.628], [9.818, 6.382, 7.637], [9.321, 7.705, 11.161], [0.458, 9.828, 7.794], [9.933, 0.17, 5.502], [6.487, 0.994, 10.155], [9.016, 1.282, 6.218], [0.528, 1.506, 12.664], [6.062, 6.858, 5.995], [0.028, 0.52, 10.258], [9.345, 1.273, 7.839], [4.539, 5.926, 8.061], [3.142, 7.115, 9.799], [2.402, 7.455, 7.531], [9.45, 5.37, 12.416], [9.585, 5.311, 5.328], [2.253, 9.378, 15.243], [3.39, 5.15, 11.292], [4.741, 8.423, 7.582], [4.866, 9.841, 12.092], [8.78, 8.57, 12.443], [5.104, 2.772, 8.684], [5.794, 8.593, 11.608], [5.697, 9.625, 5.505], [1.774, 3.389, 8.038], [0.919, 6.184, 10.792], [5.662, 4.224, 6.57], [3.949, 5.175, 13.733], [3.788, 7.325, 8.337], [6.058, 8.812, 9.989], [4.172, 4.884, 24.087], [7.672, 10.136, 24.105], [5.922, 2.22, 22.99], [7.672, 1.104, 22.713], [4.166, 6.987, 18.542], [1.063, 7.742, 18.405], [5.923, 8.842, 24.474], [4.173, 3.631, 22.502], [7.676, 8.886, 22.52], [5.854, 2.373, 20.902], [3.804, 9.507, 15.874], [5.92, 6.031, 24.52], [5.918, 0.785, 24.526], [3.61, 4.478, 18.357], [3.998, 2.096, 19.081], [2.865, 2.76, 17.456], [3.69, 0.53, 20.29], [4.259, 3.69, 20.397], [5.972, 7.427, 20.865], [4.172, 1.104, 22.705], [7.74, 6.689, 20.182], [0.955, 3.499, 20.414], [4.171, 10.138, 24.102], [0.671, 1.105, 22.706], [0.672, 4.885, 24.092], [7.418, 3.311, 19.708], [4.174, 8.883, 22.518], [5.569, 5.239, 17.824], [7.67, 4.884, 24.09], [6.754, 6.768, 18.329], [2.422, 0.788, 24.523], [5.803, 9.777, 17.3], [5.504, 10.08, 20.358], [2.509, 4.866, 20.613], [2.423, 7.474, 22.999], [9.418, 3.592, 24.466], [9.713, 2.479, 20.76], [0.698, 4.774, 18.715], [2.422, 6.299, 19.179], [0.566, 8.818, 20.394], [9.425, 8.844, 24.476], [7.546, 10.244, 20.705], [8.53, 4.915, 19.983], [9.606, 10.332, 20.719], [7.672, 6.359, 22.707], [9.421, 2.222, 22.994], [3.532, 3.716, 15.853], [9.423, 7.475, 23.0], [2.424, 6.032, 24.52], [1.941, 10.225, 20.387], [6.608, 3.598, 17.958], [9.488, 7.5, 20.877], [2.561, 2.315, 20.996], [2.423, 3.592, 24.458], [0.667, 3.632, 22.508], [9.423, 0.787, 24.527], [2.422, 2.221, 22.988], [7.671, 3.632, 22.505], [2.131, 7.47, 20.749], [9.422, 6.032, 24.52], [0.673, 6.357, 22.706], [7.605, 8.787, 19.44], [0.672, 8.882, 22.518], [5.576, 8.439, 19.022], [0.672, 10.139, 24.101], [5.922, 7.474, 22.998], [5.921, 3.59, 24.459], [9.901, 1.158, 19.165], [5.815, 4.846, 19.966], [5.535, 3.282, 14.264], [4.173, 6.357, 22.702], [2.422, 8.844, 24.472], [7.979, 3.83, 12.19], [7.873, 1.244, 19.369], [9.97, 0.888, 11.691], [1.289, 9.519, 16.573], [4.385, 10.284, 17.076], [1.286, 8.764, 13.93], [9.516, 10.066, 12.295], [0.903, 6.153, 14.143], [0.283, 8.631, 17.357], [2.769, 7.206, 12.808], [7.975, 3.867, 14.604], [9.663, 5.095, 16.722], [6.632, 5.352, 13.319], [9.06, 7.939, 13.842], [2.63, 7.577, 15.34], [9.32, 6.088, 14.772], [1.842, 7.307, 14.047], [9.424, 3.008, 18.115], [3.704, 9.88, 18.437], [1.227, 2.101, 18.902], [9.884, 7.846, 16.493], [4.064, 1.234, 16.738], [6.145, 5.257, 15.806], [6.56, 4.474, 14.563], [0.997, 3.366, 16.674], [-0.103, 4.055, 17.498]]}, "notes_on_the_results": {"known_limit": "Where our DFT code holds a lanthanide's 4f shell in the core, it uses pslibrary's PAW files with an added f projector. That projector was set by agreement with VASP, so a repeat in VASP isn't wholly independent. "}, "run_times": ["melt and quench of 2 cells with the learned potential PET-MAD, 64 runs (170 atoms): 3,767 to 6,128 s each on 4 vCPUs (AMD EPYC).", "r²SCAN relaxation in our DFT code, 128 runs (170 atoms): 126 to 942 s each on 16 vCPUs (AMD EPYC, Intel Xeon).", "HSE06 single point in our DFT code, 4 runs (170 atoms): 458 to 932 s each on 16 vCPUs (AMD EPYC, Intel Xeon)."]}